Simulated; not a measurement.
{"formula": "Al2SbAs", "space_group": "P-4m2", "property": "a dopant's or impurity's charge states, levels and formation energy", "of": {"defect": "N on As's site"}, "series": ["Guests on As's site in Al2SbAs (P-4m2)", "N on As's site in different crystals"], "results": {"r²SCAN+rVV10": {"method": {"name": "r²SCAN+rVV10 supercell at one k-point, searched from several starting structures in PBEsol, corrected for its size, and set against HSE06's band edges, with the energies of the states that are stable or nearly so from a larger supercell of 96 atoms at four k-points", "program": "VASP 6.6.1 for the supercells and the alignment of the band edges, and our DFT code for the host's permittivities, gap in HSE06 and competing phases, with our own scripts for the search, the relaxations and the size correction", "known_error": "As it's run here, against 16 measured levels of s and p elements on a site (12 in Si or Ge), this method was 0.09 eV off on average, or 7% of the gap (34% at worst), where guessing mid-gap is 31% off. That passed our mark. It gave no value for 2 more. The tests of the method as it's run here weren't blind: the calculation, and our rules for which values count, were refined after results on those cases had been seen, though nothing was fitted to them. Formation energies were checked only for 8 interstitial 3d metals in Si, and were 0.43 eV (16%) from measured ones on average, and mostly too low.", "formation_energies": "They are VASP's, all raised by 0.16 eV, which is our DFT code's difference from it on single points at a charge of 0, each with its own elements. That is because VASP's PAW files here are lighter."}, "values": {"host_band_gap_in_HSE06_eV": 1.33, "stable_charges": [0], "transition_levels": [], "formation_energy_with_fermi_level_at_valence_band_top_eV": {"0": 2.7, "-1": 4.26, "-2": 6.14}, "formation_energy_with_fermi_level_in_mid_gap_eV": 2.7, "growth_for_these_energies": {"favours_the_defect": "most", "chemical_potentials_from_elements_at_0_K_eV": {"N": -2.87, "As": -0.74}, "in_equilibrium_with": ["the phases into which the crystal would decompose, in its place", "solid AlAs from the Materials Project", "solid AlN from the Materials Project"]}}, "bader_charges": {"method": "Bader's partition of r²SCAN+rVV10's density in our DFT code, on VASP's structures and spins, in units of e. They are usually much smaller than formal charges.", "by_the_cell's_charge": {"0": {"guest": -2.47, "atom_that_it_replaces": -2.06, "nearest_neighbours": [{"element": "Al", "count": 4, "mean_charge": 2.03, "in_the_perfect_crystal": 1.98}]}}}, "second_code": {"method": "Our DFT code repeated the stable states in r²SCAN+rVV10 as single points on VASP's structures and spins, with its own PAW files and its own energies of the elements. It then searched each for a lower electronic state, with the spin free and the atoms held. The structures, the band edges, any change in a larger supercell and any hydrogen-like estimate are taken from the first calculation, so those aren't checked.", "formation_energy_from_the_elements_in_mid_gap": {"dft_eV": 0.57, "difference_as_percent": 39.6}, "search_by_charge": {"0": "It found no state more than 0.05 eV lower."}}}, "HSE06": {"method": {"name": "HSE06 supercell at one k-point, with the atoms relaxed from where r²SCAN+rVV10 left them after a search in PBEsol, and corrected for its size, with r²SCAN+rVV10's changes of energy in a larger supercell of 96 atoms at four k-points", "program": "Our DFT code, after the semilocal runs in VASP 6.6.1, with our own scripts for the search, the relaxations and the size correction", "known_error": "As it's run here, against 18 measured levels of s and p elements on a site (13 in Si or Ge), this method was 0.08 eV off on average, or 9% of the gap (36% at worst), and mostly too high, where guessing mid-gap is 32% off. That passed our mark. The tests of the method as it's run here weren't blind: the calculation, and our rules for which values count, were refined after results on those cases had been seen, though nothing was fitted to them."}, "values": {"host_band_gap_eV": 1.34, "stable_charges": [0], "transition_levels": []}}, "DD-RSH-CAM": {"method": {"name": "DD-RSH-CAM supercell at one k-point, with the atoms relaxed from where r²SCAN+rVV10 left them after a search in PBEsol, and corrected for its size, with r²SCAN+rVV10's changes of energy in a larger supercell of 96 atoms at four k-points", "program": "Our DFT code, after the semilocal runs in VASP 6.6.1, with our own scripts for the search, the relaxations and the size correction", "known_error": "As it's run here, against 16 measured levels of s and p elements on a site (13 in Si or Ge), this method was 0.10 eV off on average, or 10% of the gap (42% at worst), and mostly too high, where guessing mid-gap is 31% off. That passed our mark. It gave no value for 2 more. The tests of the method as it's run here weren't blind: the calculation, and our rules for which values count, were refined after results on those cases had been seen, though nothing was fitted to them."}, "values": {"host_band_gap_eV": 1.42, "stable_charges": [0], "transition_levels": []}}}, "formation_energy_from_the_elements_in_mid_gap": {"about": "The guest comes from its element at 0 K, and any atom that it replaces returns to its own, so no compound limits their chemical potentials. The Fermi level is in the middle of HSE06's gap, and each method has its own lowest charge there. The elements have r²SCAN's structures and magnetic orders in each method, but for weak moments and moves worth under 0.05 eV, and any change that r²SCAN found in a larger supercell is added in each. Unless it's noted otherwise, the r²SCAN and rev-vdW-DF2 values are VASP's, shifted by our DFT code's difference from it on single points in r²SCAN. The HSE06 value comes from the same code and supercells as its levels, with no dispersion forces. The rev-vdW-DF2 value comes from single points in VASP on r²SCAN's structures and spins, at each charge within 0.5 eV of the lowest in r²SCAN. HSE06's and rev-vdW-DF2's formation energies haven't been checked against measurements.", "r²SCAN+rVV10": {"program": "VASP, shifted towards our DFT code", "charge": 0, "energy_eV": 0.57}, "HSE06": {"program": "our DFT code", "charge": 0, "energy_eV": 0.89, "by_charge_with_fermi_level_at_valence_band_top_eV": {"0": 0.89}}, "rev-vdW-DF2": {"program": "VASP, shifted towards our DFT code", "charge": 0, "energy_eV": 0.11}, "agreement": {"on_the_sign": "they agree", "spread_eV": 0.78, "spread_as_percent_of_the_mean_size": 149}}, "explaining_quantities": {"about": "These are for the first supercell, and the charges that came out stable, except those whose energy is only an estimate. Each functional relaxes from the last one's structure, and stops once it's predicted to gain under 8 meV more (16 in r²SCAN, after its first step), so distances may be a few hundredths of an Å off its own minimum, or still the last one's. One k-point can split bonds that should be equal, by as much as 6% for a soft centre in a narrow gap, and so a splitting of that size doesn't show a real distortion. A guest's move off its site may be false too. Orbitals are Kohn–Sham ones at the supercell's one k-point, which misses the band edges, and count from that functional's own valence-band top with no correction for the cell's charge, so they aren't transition levels. The nearest atoms needn't all be bonded.", "host_band_edges_on_r²SCAN+rVV10's_structure_with_the_mean_potentials_aligned": {"r²SCAN+rVV10": {"valence_band_top_eV": 0.0, "conduction_band_bottom_eV": 1.02}, "HSE06": {"valence_band_top_eV": -0.25, "conduction_band_bottom_eV": 1.08}}, "host_static_permittivity_in_r²SCAN_principal_values": [11.1, 11.1, 11.2], "r²SCAN+rVV10": {"moments_and_shares": "within VASP's atomic spheres", "nearest_atoms_of_the_replaced_atom_Å": {"Al": [2.49, 2.49, 2.49, 2.5]}, "by_charge": {"0": {"no_atom_moved_in_this_functional": true, "nearest_atoms_Å": {"Al": [2.03, 2.03, 2.03, 2.03]}, "guest_off_its_site_Å": 0.01, "largest_move_of_a_host_atom_Å": 0.47, "the_cell's_moment_μB": 0, "highest_filled_orbital": {"eV": -0.21, "percent_on_the_guest": 0}, "lowest_empty_orbital": {"eV": 1.17, "percent_on_the_guest": 10}}}}, "HSE06": {"moments_and_shares": "Hirshfeld's and Voronoi's, in our DFT code", "nearest_atoms_of_the_replaced_atom_Å": {"Al": [2.5, 2.5, 2.5, 2.5]}, "by_charge": {"0": {"nearest_atoms_Å": {"Al": [2.03, 2.03, 2.04, 2.04]}, "guest_off_its_site_Å": 0.01, "largest_move_of_a_host_atom_Å": 0.47, "the_cell's_moment_μB": 0, "highest_filled_orbital": {"eV": -0.25, "percent_on_the_guest": 0}, "lowest_empty_orbital": {"eV": 1.55, "percent_on_the_guest": 6}}}}, "DD-RSH-CAM": {"moments_and_shares": "Hirshfeld's and Voronoi's, in our DFT code", "nearest_atoms_of_the_replaced_atom_Å": {"Al": [2.5, 2.5, 2.5, 2.5]}, "by_charge": {"0": {"nearest_atoms_Å": {"Al": [2.03, 2.03, 2.03, 2.03]}, "guest_off_its_site_Å": 0.01, "largest_move_of_a_host_atom_Å": 0.48, "the_cell's_moment_μB": 0, "highest_filled_orbital": {"eV": -0.24, "percent_on_the_guest": 0}, "lowest_empty_orbital": {"eV": 1.59, "percent_on_the_guest": 6}}}}}, "structure": {"host": {"relaxed_in": "r²SCAN+rVV10", "relaxed_by": "our DFT code", "cell": {"a": 4.179, "c": 5.918}, "sites": [["Al", "2g", 0, 0.5, 0.2691], ["Sb", "1a", 0, 0, 0], ["As", "1c", 0.5, 0.5, 0.5]], "starting_structure": "an ordered model of a disordered alloy, made by putting other elements into a structure from the Materials Project or the Crystallography Open Database and relaxing it with the learned potential PET-OMat"}, "defect_in_r²SCAN+rVV10": {"supercell_vectors_Å": [[-4.179, -8.358, -5.918], [4.179, -8.358, 5.918], [-8.358, 4.179, 5.918]], "the_16_nearest_atoms_from_the_guest_by_charge_Å": {"0": [["Al", -1.7, 0.01, -1.11], ["Al", 1.69, 0.0, -1.12], ["Al", 0.0, 1.71, 1.1], ["Al", 0.0, -1.71, 1.1], ["As", -4.03, 0.03, 0.02], ["Sb", -2.01, -2.02, -2.87], ["Sb", -2.01, -2.05, 2.85], ["Sb", 2.03, 2.03, 2.86], ["Sb", -2.02, 2.03, -2.86], ["Sb", -2.01, 2.04, 2.87], ["Sb", 2.05, 2.02, -2.86], ["Sb", 2.05, -2.01, -2.86], ["As", 4.06, -0.02, -0.05], ["Sb", 2.02, -2.05, 2.86], ["As", 0.02, 4.08, 0.01], ["As", -0.02, -4.08, 0.01]]}}}, "notes": {"on all the methods": ["Charges from +2 to −2 were calculated, in a supercell of 48 atoms whose images lie 11.1 Å apart. There, at one mean-value k-point, away from Γ, VASP relaxed 24 defect structures with PBEsol, and then, with r²SCAN+rVV10, the best at each charge that the defect held. A relaxation stops, often at its first step in the second functional, once it is predicted to gain under 4 meV more in the first or 8 meV in the second (16 after its first step), and that gain is counted. One that runs out of steps may have up to 50 meV left. The size correction (after Kumagai and Oba) uses a static permittivity of 11.1 to 11.2 by axis. Of the structures in PBEsol, 8 began from random distortions, at charges of 0 and −1. Where PBEsol left other forms near the best there, the lowest few were relaxed in r²SCAN+rVV10 too. That stage found no clearly lower state that is counted.", "An electron that might trap itself beside it wasn't sought.", "Only the nearest neighbours are listed, so longer bonds may be left out.", "Every value leaves out spin–orbit coupling, which in r²SCAN+rVV10 narrows the host's gap by 0.17 eV (17%).", "The host was relaxed with its symmetry kept. On a coarser k-mesh that both codes took, VASP's gap with the supercell's PAW files differs from our DFT code's in HSE06 by +0.025 eV (+1.9%), and in DD-RSH-CAM by +0.101 eV (+7.2%). The conduction-band bottom is set by our DFT code's gap, so depths below it from VASP's cells would change by as much against VASP's own.", "DD-RSH-CAM's share of exact exchange comes from the electronic permittivity in r²SCAN, and wasn't made self-consistent. Fitted to the screening in the random-phase approximation on r²SCAN's bands, its inverse range is 1.17 Å⁻¹.", "The search can still miss a lower structure. In 91 settled defects of a random sample, twelve further random starting structures at each charge that they held lowered the least energy at some Fermi level by over 0.1 eV in 11, in r²SCAN's first supercell. The median of those falls was 0.4 eV (17% of the gap), and the largest 1.9 eV. Counting unstable charges too, 27 of 424 states fell by over 0.1 eV. This record's values include no such further random structures.", "To scale any error here, 0.1 eV is 7.5% of this crystal's gap in HSE06. The tests and other runs of ours that the methods' notes cite mostly used earlier builds of the programs."], "on r²SCAN+rVV10": ["Aligned by the mean electrostatic potential, HSE06's valence-band top lies 0.25 eV below r²SCAN+rVV10's, and its conduction-band bottom 0.06 eV above r²SCAN+rVV10's, whose gap is 1.02 eV with the supercell's settings. Unless it is said below, a deep level stays put while those edges move, so its depth changes by that edge's shift.", "With r²SCAN+rVV10, VASP also relaxed the states that are stable or nearly so in a larger supercell, of 96 atoms whose images lie 14.5 Å apart, and corrected them likewise. That changed their energies by −0.05 eV at 0 and −0.02 eV at −1. In that cell they and the perfect crystal were last relaxed with four k-points in place of one, which by itself changed their energies by up to 0.01 eV, except that a state with a trapped or a widely spread carrier kept one, and takes that change from a state without it. The results include those changes, while the structures are the first cell's. Any other charge takes the change of the nearest one that was repeated. Counting from the valence-band top, the first cell alone gave no level in the gap.", "The defect is neutral at every Fermi level, with no level in the gap. No negative state was found to be stable in the gap (though the crossing (0/−1) lies only 0.23 eV inside the conduction band).", "At a charge of 0, it has 4 Al at 2.03 Å, where As had 4 Al at 2.50 Å.", "These energies put the crystal 37 meV per atom above its competing phases of other formulas, so it is taken as level with them, which narrows the chemical potentials' range or fixes them.", "N₂ is taken as no richer than at 1000 K and 1 bar, and all else is at 0 K.", "At a charge of −1 and −2, where it isn't stable, the last carriers may be the band's own, which only so small a cell holds near the defect.", "The chemical potentials rest on energies at 0 K in r²SCAN+rVV10, by our DFT code, of the elements, the host and any competing phases, each relaxed within its symmetry and searched for lower magnetic states in small cells. Those phases were picked from lists of known and predicted crystals by earlier calculations and learned potentials' estimates, so one may have been missed. Unmeasured cells that seem to be only the host with a little of the guest weren't counted.", "The formation energy depends only on the difference between the two chemical potentials, and other pairs may give the same."], "on HSE06": ["Our DFT code then relaxed the perfect cell and three of the defect's structures in HSE06, on the same lattice but without dispersion forces. The perfect cell's atoms moved by up to 0.01 Å, which gained 0.01 eV, and the defect's structures were given the same moves beforehand. The valence-band top and the gap of 1.34 eV are HSE06's by our DFT code for the crystal's own cell, whose atoms were relaxed likewise, but on a k-mesh and with its symmetry kept. That widened the gap by 0.01 eV.", "At each structure's end our DFT code searched for a lower electronic state, with the net spin free. The atoms were held in that search, so it can miss a state that is lower only once they have moved. For the states that count it found none more than 0.03 eV lower.", "With r²SCAN+rVV10, VASP also relaxed the states that are stable or nearly so in a larger supercell, of 96 atoms whose images lie 14.5 Å apart, and corrected them likewise. That changed their energies by −0.05 eV at 0 and −0.02 eV at −1. In that cell they and the perfect crystal were last relaxed with four k-points in place of one, which by itself changed their energies by up to 0.01 eV, except that a state with a trapped or a widely spread carrier kept one, and takes that change from a state without it. HSE06 wasn't run in that cell, and its energies at those charges are given the same changes. Any other charge takes the change of the nearest one that was repeated.", "The defect is neutral at every Fermi level, with no level found in the gap. No positive state was found to be stable in the gap. No negative state was found to be stable in the gap (though the crossing (0/−1) lies only 0.16 eV inside the conduction band).", "Counting from the valence-band top, the study from r²SCAN+rVV10's energies, in HSE06's gap of 1.33 eV on r²SCAN's structure, has no level in the gap.", "At a charge of 0, it has 4 Al at 2.04 Å, where As had 4 Al at 2.50 Å.", "The defect's own relaxation in HSE06 gained 0.00 eV at 0, 0.01 eV at −1 and 0.01 eV at −2."], "on DD-RSH-CAM": ["Our DFT code then relaxed the perfect cell and three of the defect's structures in DD-RSH-CAM, on the same lattice but without dispersion forces. The perfect cell's atoms moved by up to 0.01 Å, which gained 0.01 eV, and the defect's structures were given the same moves beforehand. The valence-band top and the gap of 1.42 eV are DD-RSH-CAM's by our DFT code for the crystal's own cell, whose atoms were relaxed likewise, but on a k-mesh and with its symmetry kept. That widened the gap by 0.01 eV. DD-RSH-CAM's share of exact exchange falls from 100% at short range to 11% at long range, which is the inverse of the crystal's electronic permittivity, and is half way between at 0.4 Å.", "At each structure's end our DFT code searched for a lower electronic state, with the net spin free. The atoms were held in that search, so it can miss a state that is lower only once they have moved. For the states that count it found none more than 0.03 eV lower.", "With r²SCAN+rVV10, VASP also relaxed the states that are stable or nearly so in a larger supercell, of 96 atoms whose images lie 14.5 Å apart, and corrected them likewise. That changed their energies by −0.05 eV at 0 and −0.02 eV at −1. In that cell they and the perfect crystal were last relaxed with four k-points in place of one, which by itself changed their energies by up to 0.01 eV, except that a state with a trapped or a widely spread carrier kept one, and takes that change from a state without it. DD-RSH-CAM wasn't run in that cell, and its energies at those charges are given the same changes. Any other charge takes the change of the nearest one that was repeated.", "The defect is neutral at every Fermi level, with no level found in the gap. No positive state was found to be stable in the gap. No negative state was found to be stable in the gap (though the crossing (0/−1) lies only 0.05 eV inside the conduction band).", "Counting from the valence-band top, the study from r²SCAN+rVV10's energies, in HSE06's gap of 1.3 eV, has no level in the gap.", "At a charge of 0, it has 4 Al at 2.03 Å, where As had 4 Al at 2.50 Å.", "The defect's own relaxation in DD-RSH-CAM gained 0.01 eV at 0, 0.01 eV at −1 and 0.01 eV at −2."]}, "run_times": ["HSE06 single point, with a search for lower states, in our DFT code (48 atoms): 434 s on 8 vCPUs (Intel Xeon).", "HSE06 relaxation, with a search for lower states, in our DFT code, 4 runs (48 atoms): 131 to 1,416 s each on 8 vCPUs (AMD EPYC, Intel Xeon).", "HSE06 band edges of the host in our DFT code, 2 runs (4 atoms): 21 s each on 16 vCPUs (Intel Xeon).", "HSE06 relaxation of the host's own cell in our DFT code (4 atoms): 9 s on 8 vCPUs (AMD EPYC).", "DD-RSH-CAM single point, with a search for lower states, in our DFT code (48 atoms): 537 s on 8 vCPUs (Intel Xeon).", "DD-RSH-CAM relaxation, with a search for lower states, in our DFT code, 4 runs (48 atoms): 339 to 1,004 s each on 8 vCPUs (AMD EPYC, Intel Xeon).", "DD-RSH-CAM band edges of the host in our DFT code, 2 runs (4 atoms): 25 to 28 s each on 16 vCPUs (Intel Xeon).", "DD-RSH-CAM relaxation of the host's own cell in our DFT code (4 atoms): 16 s on 8 vCPUs (Intel Xeon).", "HSE06 single point of a reference in our DFT code, 2 runs (2 atoms): 8 to 65 s each on 8 vCPUs (AMD EPYC).", "r²SCAN+rVV10 single point, with a search for lower states, in our DFT code, 2 runs (48 atoms): 68 to 97 s each on 8 vCPUs (Intel Xeon).", "r²SCAN+rVV10 single point of a reference in our DFT code, 2 runs (2 atoms): 3 to 17 s each on 8 vCPUs (AMD EPYC, Intel Xeon)."]}